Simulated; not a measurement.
{"formula": "PbSO3", "space_group": "Pnma", "property": "band gap under pressure", "method": {"name": "r²SCAN, from cells of slightly less and more volume with the shape and atoms relaxed, at 0 K", "program": "dft", "known_error": "In our tests of r²SCAN on nine mostly stiff crystals without moments, the gap's dE/d ln V was on average 1.0 eV from the measured one and its dE/dP 7 meV per GPa, though a soft crystal's error per GPa can be many times that."}, "notes": ["The slopes leave out spin–orbit coupling, which can change them.", "The remaining notes are on the crystal's structure and ground state.", "The gap in r²SCAN is typically 20 to 30% too narrow, by our tests.", "With spin–orbit coupling a gap in r²SCAN is usually too narrow, so it needn't be nearer the real one than the gap without."], "caution": "Some of these results are doubtful; see the notes after them.", "values": {"gap_slope_with_pressure_meV_per_GPa": null, "gap_slope_with_log_volume_eV": null, "least_direct_gap_slope_with_log_volume_eV": -3.99, "hydrostatic_bulk_modulus_GPa": 58.8}, "structure": {"cell": {"a": 7.925, "b": 5.499, "c": 6.81}, "sites": [["Pb", "4c", 0.1863, 0.25, 0.1377], ["S", "4c", 0.0342, 0.25, 0.6484], ["O", "4c", 0.1889, 0.25, 0.5155], ["O", "8d", 0.0611, 0.0296, 0.7845]], "relaxed_in": "r²SCAN", "starting_structure": "a calculated one from the Materials Project"}, "ground_state": {"method": "r²SCAN", "program": "dft", "energy_above_hull_meV_per_atom": 98, "band_gap_eV": 4.22, "band_gap_with_spin_orbit_eV": 3.59, "magnetic_order": "none"}, "notes_on_the_results": {"notes": ["With 2% less and more volume (steps of 0.02 in ln V), and the shape and atoms relaxed, the pressure changes by +1.27 and −1.08 GPa, which is a bulk modulus of 58.8 GPa. Each 1% of volume changes a by 0.41%, b by 0.27% and c by 0.32%.", "The r²SCAN gap changes by +68 meV when squeezed and by −84 meV when stretched. Those make no single slope, as the bottom of the conduction bands moves to another k-point when squeezed. The squeezed side alone gives a dE/d ln V of −3.38 eV and the stretched side −4.18, and neither counts as a result.", "The least direct gap changes by +80 meV when squeezed and by −80 meV when stretched, so its dE/d ln V is −3.99 eV and its dE/dP is 67.8 meV per GPa."]}, "run_times": {"this_property": ["r²SCAN relaxation in a fixed cell, 8 runs (20 atoms, 120 k-points): from 8 s (1 step) to 51 s (5 steps) on 16 vCPUs, summing to 2.9 min.", "r²SCAN single point with band energies, 3 runs (20 atoms, 36 k-points): from 7 s (bands at 49 k-points) to 9 s (bands at 50 k-points) on 16 vCPUs (AMD EPYC), summing to 23 s.", "Together these used 52 vCPU-minutes."]}}